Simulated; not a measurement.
{"material": "Si₀.₂₅Ge₀.₇₅/Si₀.₅₉₃₇₅Ge₀.₄₀₆₂₅ on Si₀.₂₅Ge₀.₇₅(001)", "family": "junctions of silicon, germanium and tin", "design": {"substrate": "Si0.25Ge0.75", "face": "001", "first": "Si0.25Ge0.75", "second": "Si0.59375Ge0.40625"}, "junction": "Si₀.₂₅Ge₀.₇₅/Si₀.₅₉₃₇₅Ge₀.₄₀₆₂₅ on Si₀.₂₅Ge₀.₇₅(001)", "substrate": "Si0.25Ge0.75", "face": "001", "method": "VASP. Each layer is strained to the substrate's lattice and relaxed in r²SCAN+rVV10. Its band edges are HSE06's, plus the shift that spin–orbit coupling gives the valence edge in r²SCAN. A superlattice of the two, relaxed in r²SCAN, lines them up. An alloy's conduction edge is the centre of its lowest unfolded valley. Its valence edge comes from the centre of its cell's three top levels, split again by the standard three-band formula, with its parents' calculated splitting under this strain and the cell's own strength of spin–orbit coupling.", "check_against_measurements": {"summary": "Against 19 measured junctions on (001), the barrier for holes missed by 0.10 eV on average, which passed narrowly. Most were measured by only one laboratory each, 17 have pure silicon as one side, and only three differ in tin, by up to 10%. The four barriers for electrons all join silicon to alloys with at most 35% germanium, so those in germanium-rich or tin alloys are unchecked, as are junctions of germanium with its tin alloys, the (110) face and the gaps.", "properties": {"barrier for holes": {"bar": "met", "least_change_taken_as_resolved": "0.2 eV"}, "barrier for electrons": {"bar": "missed, with only four measured junctions against the six needed, though those were 0.05 eV off on average", "least_change_taken_as_resolved": "0.2 eV"}}}, "limits": "The atoms are at rest and the interfaces abrupt. Each layer is taken as coherent and uniform, whether or not it could be grown so. This method's gaps are mostly too small, by up to about 0.3 eV in cubic III–V compounds, 0.5 in cubic II–VI ones and 0.9 in ZnO, so it can close a narrow gap that is really open. Against the centre of the top levels in cells of 256 atoms, in r²SCAN without spin–orbit coupling, an alloy's valence edge was mostly within 0.04 eV, but up to 0.12 too low in alloys of very unlike anions, whose highest, partly localised level lay up to 0.18 above it. The small cell also mixes the valleys, so the conduction edge can lie 0.3 eV above the cell's lowest level, and is then uncertain by about 0.1.", "definition": "A barrier is the step in energy that a carrier meets in passing from the first layer into the second, as the mean of the superlattice's two interfaces. For electrons it is the second layer's conduction edge less the first's, and for holes the first layer's valence edge less the second's.", "barriers_eV": {"HSE06": {"electrons": -0.355, "holes": 0.145}, "HSE06 with spin–orbit coupling": {"electrons": -0.355, "holes": 0.203}}, "alignment_as_calculated": "of type II, with electrons in the second layer and holes in the first, whose edges lie 0.57 eV apart", "first_layer": {"material": "Si0.25Ge0.75", "cell": "one special quasirandom structure of 32 atoms", "unstrained_a_by_Vegards_law_A": 5.596, "mean_strain_in_plane_percent": 0.0, "strain_along_growth_axis_percent": -0.19, "mean_tensile_stress_in_plane_GPa": 0.2, "mean_bond_lengths_A": {"Ge–Ge": 2.441, "Si–Ge": 2.403, "Si–Si": 2.367}, "band_gap_eV": {"HSE06": 1.003, "HSE06 with spin–orbit coupling": 0.925}, "HSE06_valleys_above_conduction_edge_eV": {"Δ": [0.05, 0.04, 0.0], "X": [0.18, 0.15, 0.09], "L": [0.11, 0.12, 0.1, 0.13], "Γ": [0.69]}, "splitting_of_top_two_valence_bands_from_its_parents_under_this_strain_eV": 0.0, "small_cells_own_highest_level_above_the_valence_edge_eV": 0.003, "structure_before_relaxing": {"cell_A": [[7.914, 0.0, 0.0], [0.0, 7.914, 0.0], [0.0, 0.0, 11.192]], "symbols": ["Ge", "Ge", "Ge", "Ge", "Si", "Ge", "Ge", "Ge", "Ge", "Ge", "Ge", "Ge", "Si", "Si", "Ge", "Ge", "Ge", "Ge", "Ge", "Si", "Ge", "Ge", "Ge", "Ge", "Ge", "Ge", "Si", "Ge", "Si", "Ge", "Si", "Si"], "positions_A": [[0.0, 0.0, 0.7], [1.978, 0.0, 2.098], [1.978, 1.978, 3.498], [0.0, 1.978, 4.896], [0.0, 0.0, 6.296], [1.978, 0.0, 7.694], [1.978, 1.978, 9.094], [0.0, 1.978, 10.492], [0.0, 3.957, 0.7], [1.978, 3.957, 2.098], [1.978, 5.935, 3.498], [0.0, 5.935, 4.896], [0.0, 3.957, 6.296], [1.978, 3.957, 7.694], [1.978, 5.935, 9.094], [0.0, 5.935, 10.492], [3.957, 0.0, 0.7], [5.935, 0.0, 2.098], [5.935, 1.978, 3.498], [3.957, 1.978, 4.896], [3.957, 0.0, 6.296], [5.935, 0.0, 7.694], [5.935, 1.978, 9.094], [3.957, 1.978, 10.492], [3.957, 3.957, 0.7], [5.935, 3.957, 2.098], [5.935, 5.935, 3.498], [3.957, 5.935, 4.896], [3.957, 3.957, 6.296], [5.935, 3.957, 7.694], [5.935, 5.935, 9.094], [3.957, 5.935, 10.492]]}, "structure_after_relaxing": {"cell_A": [[7.914, 0.0, 0.0], [0.0, 7.914, 0.0], [0.0, 0.0, 11.171]], "symbols": ["Ge", "Ge", "Ge", "Ge", "Si", "Ge", "Ge", "Ge", "Ge", "Ge", "Ge", "Ge", "Si", "Si", "Ge", "Ge", "Ge", "Ge", "Ge", "Si", "Ge", "Ge", "Ge", "Ge", "Ge", "Ge", "Si", "Ge", "Si", "Ge", "Si", "Si"], "positions_A": [[-0.004, -0.005, 0.7], [1.989, -0.004, 2.1], [2.006, 1.983, 3.525], [-0.0, 1.983, 4.945], [-0.008, -0.012, 6.29], [1.959, -0.006, 7.651], [1.974, 2.008, 9.035], [-0.0, 1.987, 10.468], [-0.008, 3.963, 0.706], [1.984, 3.962, 2.094], [1.974, 5.932, 3.51], [-0.024, 5.93, 4.917], [0.017, 3.968, 6.311], [1.984, 3.962, 7.631], [2.005, 5.904, 9.051], [-0.023, 5.928, 10.438], [3.963, -0.035, 0.668], [5.927, -0.027, 2.13], [5.909, 1.987, 3.533], [3.957, 2.009, 4.921], [3.965, 0.02, 6.262], [5.955, -0.028, 7.68], [5.94, 1.983, 9.057], [3.958, 1.982, 10.46], [3.967, 3.992, 0.674], [5.931, 3.985, 2.125], [5.938, 5.928, 3.517], [3.979, 5.905, 4.894], [3.938, 3.94, 6.284], [5.928, 3.983, 7.657], [5.91, 5.93, 9.072], [3.979, 5.932, 10.431]]}}, "second_layer": {"material": "Si0.59375Ge0.40625", "cell": "one special quasirandom structure of 32 atoms", "unstrained_a_by_Vegards_law_A": 5.521, "mean_strain_in_plane_percent": 1.36, "strain_along_growth_axis_percent": -1.28, "mean_tensile_stress_in_plane_GPa": 2.4, "mean_bond_lengths_A": {"Ge–Ge": 2.446, "Si–Ge": 2.411, "Si–Si": 2.371}, "band_gap_eV": {"HSE06": 0.793, "HSE06 with spin–orbit coupling": 0.772}, "HSE06_valleys_above_conduction_edge_eV": {"Δ": [0.27, 0.27, 0.0], "X": [0.36, 0.35, 0.14], "L": [0.63, 0.61, 0.63, 0.61], "Γ": [1.69]}, "splitting_of_top_two_valence_bands_from_its_parents_under_this_strain_eV": 0.145, "small_cells_own_highest_level_above_the_valence_edge_eV": -0.001, "structure_before_relaxing": {"cell_A": [[7.914, 0.0, 0.0], [0.0, 7.914, 0.0], [0.0, 0.0, 10.903]], "symbols": ["Ge", "Si", "Si", "Si", "Ge", "Ge", "Si", "Si", "Ge", "Si", "Si", "Si", "Si", "Si", "Si", "Ge", "Ge", "Si", "Ge", "Si", "Si", "Ge", "Ge", "Ge", "Si", "Si", "Si", "Ge", "Si", "Ge", "Ge", "Si"], "positions_A": [[0.0, 0.0, 0.681], [1.978, 0.0, 2.044], [1.978, 1.978, 3.407], [0.0, 1.978, 4.77], [0.0, 0.0, 6.133], [1.978, 0.0, 7.496], [1.978, 1.978, 8.859], [0.0, 1.978, 10.221], [0.0, 3.957, 0.681], [1.978, 3.957, 2.044], [1.978, 5.935, 3.407], [0.0, 5.935, 4.77], [0.0, 3.957, 6.133], [1.978, 3.957, 7.496], [1.978, 5.935, 8.859], [0.0, 5.935, 10.221], [3.957, 0.0, 0.681], [5.935, 0.0, 2.044], [5.935, 1.978, 3.407], [3.957, 1.978, 4.77], [3.957, 0.0, 6.133], [5.935, 0.0, 7.496], [5.935, 1.978, 8.859], [3.957, 1.978, 10.221], [3.957, 3.957, 0.681], [5.935, 3.957, 2.044], [5.935, 5.935, 3.407], [3.957, 5.935, 4.77], [3.957, 3.957, 6.133], [5.935, 3.957, 7.496], [5.935, 5.935, 8.859], [3.957, 5.935, 10.221]]}, "structure_after_relaxing": {"cell_A": [[7.914, 0.0, 0.0], [0.0, 7.914, 0.0], [0.0, 0.0, 10.901]], "symbols": ["Ge", "Si", "Si", "Si", "Ge", "Ge", "Si", "Si", "Ge", "Si", "Si", "Si", "Si", "Si", "Si", "Ge", "Ge", "Si", "Ge", "Si", "Si", "Ge", "Ge", "Ge", "Si", "Si", "Si", "Ge", "Si", "Ge", "Ge", "Si"], "positions_A": [[0.015, 0.026, 0.708], [1.975, 0.003, 2.1], [1.988, 1.986, 3.413], [0.032, 2.009, 4.752], [0.014, -0.008, 6.079], [2.006, 0.0, 7.513], [1.959, 2.011, 8.853], [0.031, 1.984, 10.217], [0.011, 3.932, 0.714], [2.003, 3.956, 2.076], [1.956, 5.929, 3.392], [0.008, 5.903, 4.73], [0.037, 3.963, 6.097], [1.976, 3.956, 7.483], [2.01, 5.902, 8.846], [0.033, 5.931, 10.207], [3.942, -0.031, 0.715], [5.94, -0.02, 2.069], [5.923, 1.99, 3.418], [3.923, 1.982, 4.779], [3.943, 0.026, 6.101], [5.909, 0.004, 7.461], [5.959, 1.987, 8.873], [3.928, 2.012, 10.244], [3.946, 3.986, 0.721], [5.912, 3.98, 2.045], [5.957, 5.926, 3.395], [3.948, 5.933, 4.757], [3.921, 3.932, 6.119], [5.939, 3.951, 7.431], [5.901, 5.925, 8.865], [3.923, 5.902, 10.237]]}}, "superlattice_before_relaxing": {"cell_A": [[7.914, 0.0, 0.0], [0.0, 7.914, 0.0], [0.0, 0.0, 33.108]], "symbols": ["Ge", "Ge", "Ge", "Ge", "Si", "Ge", "Ge", "Ge", "Ge", "Ge", "Ge", "Ge", "Si", "Si", "Ge", "Ge", "Ge", "Ge", "Ge", "Si", "Ge", "Ge", "Ge", "Ge", "Ge", "Ge", "Si", "Ge", "Si", "Ge", "Si", "Si", "Ge", "Ge", "Ge", "Ge", "Ge", "Ge", "Ge", "Ge", "Ge", "Ge", "Ge", "Si", "Ge", "Ge", "Si", "Ge", "Ge", "Si", "Si", "Si", "Ge", "Ge", "Si", "Si", "Ge", "Si", "Si", "Si", "Si", "Si", "Si", "Ge", "Ge", "Si", "Ge", "Si", "Si", "Ge", "Ge", "Ge", "Si", "Si", "Si", "Ge", "Si", "Ge", "Ge", "Si", "Ge", "Si", "Si", "Si", "Ge", "Si", "Si", "Si", "Ge", "Si", "Ge", "Si", "Si", "Si", "Si", "Ge"], "positions_A": [[7.91, 7.909, 0.7], [1.989, 7.91, 2.1], [2.006, 1.983, 3.525], [7.913, 1.983, 4.945], [7.906, 7.902, 6.29], [1.959, 7.908, 7.651], [1.974, 2.008, 9.035], [7.914, 1.987, 10.468], [7.906, 3.963, 0.706], [1.984, 3.962, 2.094], [1.974, 5.932, 3.51], [7.89, 5.93, 4.917], [0.017, 3.968, 6.311], [1.984, 3.962, 7.631], [2.005, 5.904, 9.051], [7.891, 5.928, 10.438], [3.963, 7.879, 0.668], [5.927, 7.887, 2.13], [5.909, 1.987, 3.533], [3.957, 2.009, 4.921], [3.965, 0.02, 6.262], [5.955, 7.886, 7.68], [5.94, 1.983, 9.057], [3.958, 1.982, 10.46], [3.967, 3.992, 0.674], [5.931, 3.985, 2.125], [5.938, 5.928, 3.517], [3.979, 5.905, 4.894], [3.938, 3.94, 6.284], [5.928, 3.983, 7.657], [5.91, 5.93, 9.072], [3.979, 5.932, 10.431], [7.91, 7.909, 11.871], [1.989, 7.91, 13.271], [2.006, 1.983, 14.697], [7.913, 1.983, 16.116], [7.906, 3.963, 11.877], [1.984, 3.962, 13.265], [1.974, 5.932, 14.682], [7.89, 5.93, 16.088], [3.963, 7.879, 11.839], [5.927, 7.887, 13.302], [5.909, 1.987, 14.704], [3.957, 2.009, 16.092], [3.967, 3.992, 11.845], [5.931, 3.985, 13.297], [5.938, 5.928, 14.688], [3.979, 5.905, 16.066], [0.015, 0.026, 17.464], [1.975, 0.003, 18.857], [1.988, 1.986, 20.169], [0.032, 2.009, 21.508], [0.014, 7.906, 22.835], [2.006, 0.0, 24.27], [1.959, 2.011, 25.61], [0.031, 1.984, 26.974], [0.011, 3.932, 17.471], [2.003, 3.956, 18.833], [1.956, 5.929, 20.148], [0.008, 5.903, 21.487], [0.037, 3.963, 22.854], [1.976, 3.956, 24.239], [2.01, 5.902, 25.603], [0.033, 5.931, 26.964], [3.942, 7.883, 17.472], [5.94, 7.894, 18.826], [5.923, 1.99, 20.175], [3.923, 1.982, 21.536], [3.943, 0.026, 22.858], [5.909, 0.004, 24.218], [5.959, 1.987, 25.63], [3.928, 2.012, 27.001], [3.946, 3.986, 17.478], [5.912, 3.98, 18.802], [5.957, 5.926, 20.152], [3.948, 5.933, 21.514], [3.921, 3.932, 22.876], [5.939, 3.951, 24.187], [5.901, 5.925, 25.621], [3.923, 5.902, 26.994], [0.015, 0.026, 28.365], [1.975, 0.003, 29.757], [1.988, 1.986, 31.07], [0.032, 2.009, 32.409], [0.011, 3.932, 28.371], [2.003, 3.956, 29.733], [1.956, 5.929, 31.049], [0.008, 5.903, 32.388], [3.942, 7.883, 28.373], [5.94, 7.894, 29.726], [5.923, 1.99, 31.076], [3.923, 1.982, 32.436], [3.946, 3.986, 28.378], [5.912, 3.98, 29.703], [5.957, 5.926, 31.053], [3.948, 5.933, 32.414]]}, "superlattice_after_relaxing": {"cell_A": [[7.914, 0.0, 0.0], [0.0, 7.914, 0.0], [0.0, 0.0, 33.108]], "symbols": ["Ge", "Ge", "Ge", "Ge", "Si", "Ge", "Ge", "Ge", "Ge", "Ge", "Ge", "Ge", "Si", "Si", "Ge", "Ge", "Ge", "Ge", "Ge", "Si", "Ge", "Ge", "Ge", "Ge", "Ge", "Ge", "Si", "Ge", "Si", "Ge", "Si", "Si", "Ge", "Ge", "Ge", "Ge", "Ge", "Ge", "Ge", "Ge", "Ge", "Ge", "Ge", "Si", "Ge", "Ge", "Si", "Ge", "Ge", "Si", "Si", "Si", "Ge", "Ge", "Si", "Si", "Ge", "Si", "Si", "Si", "Si", "Si", "Si", "Ge", "Ge", "Si", "Ge", "Si", "Si", "Ge", "Ge", "Ge", "Si", "Si", "Si", "Ge", "Si", "Ge", "Ge", "Si", "Ge", "Si", "Si", "Si", "Ge", "Si", "Si", "Si", "Ge", "Si", "Ge", "Si", "Si", "Si", "Si", "Ge"], "positions_A": [[7.907, 7.917, 0.669], [1.973, 7.924, 2.1], [1.991, 1.986, 3.536], [7.911, 1.985, 4.961], [7.904, 7.898, 6.289], [1.959, 7.906, 7.646], [1.973, 2.011, 9.028], [7.914, 1.989, 10.468], [7.909, 3.956, 0.659], [1.968, 3.951, 2.09], [1.968, 5.933, 3.494], [7.888, 5.93, 4.908], [0.015, 3.974, 6.311], [1.984, 3.965, 7.625], [2.005, 5.903, 9.047], [7.891, 5.927, 10.437], [3.963, 7.934, 0.7], [5.94, 7.899, 2.131], [5.921, 1.992, 3.536], [3.958, 2.012, 4.912], [3.965, 0.019, 6.251], [5.953, 7.884, 7.677], [5.941, 1.984, 9.052], [3.957, 1.984, 10.451], [3.96, 3.94, 0.691], [5.944, 3.976, 2.109], [5.942, 5.925, 3.498], [3.979, 5.904, 4.876], [3.938, 3.943, 6.275], [5.926, 3.987, 7.653], [5.91, 5.93, 9.069], [3.979, 5.931, 10.422], [7.912, 7.909, 11.871], [1.998, 7.908, 13.266], [2.023, 1.981, 14.691], [7.914, 1.976, 16.067], [7.905, 3.964, 11.884], [1.994, 3.965, 13.265], [1.986, 5.935, 14.686], [7.888, 5.937, 16.064], [3.962, 7.877, 11.824], [5.918, 7.886, 13.29], [5.894, 1.978, 14.696], [3.96, 1.998, 16.114], [3.969, 3.995, 11.836], [5.922, 3.987, 13.301], [5.928, 5.937, 14.688], [3.983, 5.914, 16.089], [-0.004, 0.001, 17.497], [1.979, 0.002, 18.856], [1.984, 1.986, 20.169], [0.039, 2.01, 21.523], [0.018, 7.901, 22.839], [2.006, -0.002, 24.278], [1.959, 2.012, 25.612], [0.034, 1.985, 26.973], [-0.002, 3.955, 17.488], [2.009, 3.953, 18.822], [1.968, 5.926, 20.144], [0.013, 5.898, 21.482], [0.042, 3.965, 22.859], [1.976, 3.956, 24.246], [2.012, 5.899, 25.607], [0.036, 5.929, 26.968], [3.962, 7.934, 17.489], [5.937, 7.899, 18.864], [5.929, 1.993, 20.204], [3.917, 1.983, 21.543], [3.94, 0.026, 22.865], [5.909, 0.003, 24.221], [5.96, 1.988, 25.633], [3.925, 2.015, 27.005], [3.961, 3.937, 17.469], [5.906, 3.97, 18.821], [5.946, 5.92, 20.167], [3.944, 5.929, 21.529], [3.918, 3.929, 22.885], [5.94, 3.951, 24.19], [5.9, 5.922, 25.627], [3.92, 5.897, 26.999], [0.021, 0.028, 28.361], [1.975, 0.004, 29.763], [1.988, 1.98, 31.09], [0.012, 1.979, 32.405], [0.015, 3.929, 28.374], [1.997, 3.954, 29.752], [1.949, 5.936, 31.061], [-0.004, 5.936, 32.398], [3.937, 7.882, 28.369], [5.94, 7.893, 29.705], [5.923, 1.978, 31.058], [3.942, 1.976, 32.431], [3.942, 3.986, 28.391], [5.917, 3.98, 29.703], [5.965, 5.937, 31.038], [3.961, 5.94, 32.389]]}, "run_times": ["r²SCAN+rVV10 relaxation of a strained layer in VASP, 2 runs (32 atoms): 1,491 to 1,712 s each on 16 vCPUs (AMD EPYC).", "r²SCAN and HSE06 levels of a strained layer in VASP, 2 runs (32 atoms): 989 to 3,359 s each on 16 vCPUs (AMD EPYC, Intel Xeon).", "r²SCAN levels of a strained layer, without and with spin–orbit coupling, in VASP, 2 runs (32 atoms): 548 to 682 s each on 16 vCPUs (AMD EPYC, Intel Xeon).", "r²SCAN relaxation of the superlattice in VASP (96 atoms): 559 s on 60 vCPUs (Intel Xeon)."]}